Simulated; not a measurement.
{"formula": "MoCrCoIr", "space_group": "Pmmm", "property": "magnetocrystalline anisotropy and orbital moments", "method": {"name": "r²SCAN with spin–orbit coupling, in the projected form, by second variation, summed by tetrahedra", "program": "dft", "known_error": "On 20 ferromagnetic metals in our tests, given their measured structures and orders, it had the measured easy direction for 16 and the anisotropy constant within a factor of two for 10, but another order can reverse its sign. r²SCAN has no unique form for spins that can tilt. On 60 random magnets with small cells, in the DFT code but with smearing, older PAW data and coarser k-meshes, the spin–orbit part in its multicollinear form, which we trust less, differed from the projected form's by a median of 21%, and had the other sign for 6. In the projected form, second variation came within 10% of self-consistent runs for 56 of the 58 of those that had both."}, "notes": ["In the calculated order, spins are opposed in all of the Co–Cr pairs at 2.68 Å and in none of the Co–Co pairs at 3.69 Å. The real crystal's pattern can be another.", "With so heavy an element, second variation can be a third off a self-consistent result.", "The anisotropy is for 0 K, and includes the dipolar energy. We haven't tested the orbital moments against measurements.", "The remaining notes are on the crystal's structure and ground state.", "r²SCAN puts the magnetic metals Cr, Fe and Co too low in energy beside many of their compounds, so one that has been made can seem unstable, most of all where that element is among its competing phases.", "r²SCAN can give a metal moments that are too large, or that the real one lacks, and can choose the wrong order."], "values": {"anisotropy_constant_MJ_per_m3": 12.3, "anisotropy_energy_meV_per_magnetic_atom": 2.0, "easy_axis": "c", "direction_is_clear_of_the_k_point_error": true, "spin_magnetisation_T": 0.13, "orbital_moments_μB": {"spins along c": {"Mo": 0.008, "Cr": 0.024, "Co": 0.073, "Ir": 0.014}, "spins along a": {"Mo": -0.008, "Cr": 0.007, "Co": 0.064, "Ir": -0.003}}}, "structure": {"cell": {"a": 3.686, "b": 3.816, "c": 3.765}, "sites": [["Mo", "1a", 0, 0, 0], ["Cr", "1d", 0.5, 0, 0.5], ["Co", "1f", 0.5, 0.5, 0], ["Ir", "1g", 0, 0.5, 0.5]], "relaxed_in": "r²SCAN", "starting_structure": "a calculated one from the Alexandria database"}, "ground_state": {"method": "r²SCAN", "program": "dft", "energy_above_hull_meV_per_atom": 151, "magnetic_order": "ferrimagnetic"}, "notes_on_the_results": {"notes": ["Spin–orbit coupling is added to the collinear state by second variation. In r²SCAN the spin moments within atomic spheres are Mo −0.51, Cr 2.34, Co −1.35, Ir −0.03 μB. The magnetic atoms are taken to be those of Cr and Co.", "The easiest direction is c. Spins along a cost 2.03 meV per magnetic atom more, and along b, the hardest, 2.03. The barrier between the first two is K = 12.29 MJ/m³, to within about 0.42 from the k-points and how they are summed.", "In meV per magnetic atom, the energy along a less that along c is made of +2.03 from spin–orbit coupling in second variation with smearing, +0.03 from removing the smearing and −0.03 from the dipolar fields between the atoms (without a sample's shape). Half the change in each element's spin–orbit energy is Mo +0.02, Cr −0.04, Co +0.08, Ir +1.85. That splits what two elements cause together equally between them, and would add up to the first part if second order were exact.", "Orbital moments are means over a site's atoms, projected on orthogonalised (Löwdin) atomic orbitals, in second variation, and positive where parallel to the atom's spin.", "The anisotropy field 2|K|/M would be 234.2 T and the hardness 29.79, but no field, magnetic hardness or energy product is given as a value where μ₀M is under 0.2 T.", "The dipolar part is summed over the spin density of the run without spin–orbit coupling. It leaves out each atom's field on itself, taking an atom to be all the points that lie nearest to it.", "In its projected form, r²SCAN sees the spin density only along the direction that is being tested, so a tilt of the spins away from that direction has no exchange field.", "The finest k-mesh has 5,488 points. The directions' energies are summed on it by tetrahedra, which have no smearing but converge more slowly with the k-mesh. The density, the spin and orbital moments and the elements' shares have a Gaussian smearing of 0.1 eV. The PAW data and the cutoff, of 627 eV, are the defaults of the DFT code."]}, "run_times": {"this_property": ["r²SCAN single point (4 atoms, 686 k-points, spin-polarised): 12 s on 4 vCPUs (Intel Xeon).", "NumPy and SciPy, dipolar sum over the spin density: 1 s on 4 vCPUs (Intel Xeon).", "r²SCAN single point with force-theorem magnetic anisotropy, continued from the converged state (4 atoms, 686 k-points, 5,488-point k-mesh for the non-self-consistent bands, spin-polarised): 94 s on 4 vCPUs (Intel Xeon).", "Together these used 7.1 vCPU-minutes."]}}